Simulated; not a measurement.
{"formula": "C4H12F6N10Si", "space_group": "P-1", "property": "band gap", "method": {"name": "HSE06, without phonons or spin–orbit coupling, but for the values that name the coupling", "program": "dft", "known_error": "In our tests on crystals of molecules or rare-gas atoms, HSE06's gap was 2 to 4.6 eV narrower than our G₀W₀'s and 3.8 narrower than one measured band gap, though 0.3 above one edge of absorption."}, "notes": ["Coordinates of k are in the reciprocal axes of the conventional cell."], "values": {"band_gap_eV": 5.46, "gap_type": "direct", "valence_top_at": "zone-boundary point k = (−0.5, 0.5, 0.5)", "conduction_bottom_at": "zone-boundary point k = (−0.5, 0.5, 0.5)", "least_direct_gap_eV": 5.46, "band_gap_with_spin_orbit_eV": 5.45}, "structure": {"cell": {"a": 6.086, "b": 7.372, "c": 7.385, "alpha": 97.72, "beta": 106.95, "gamma": 110.67}, "sites": [["Si", "1a", 0, 0, 0], ["C", "2i", 0.1478, 0.7795, 0.4989], ["C", "2i", 0.2475, 0.4075, 0.6925], ["N", "2i", 0.0925, 0.4675, 0.7529], ["N", "2i", 0.0977, 0.2478, 0.5351], ["N", "2i", 0.159, 0.6457, 0.3696], ["N", "2i", 0.342, 0.9335, 0.6418], ["N", "2i", 0.4966, 0.484, 0.768], ["H", "2i", 0.1344, 0.5935, 0.8552], ["H", "2i", 0.1538, 0.1735, 0.4431], ["H", "2i", 0.31, -0.008, 0.7591], ["H", "2i", 0.4038, 0.575, 0.2929], ["H", "2i", 0.408, 0.3828, 0.1273], ["H", "2i", 0.4839, 0.0652, 0.3278], ["F", "2i", 0.0381, 0.7865, 0.9452], ["F", "2i", 0.1607, 0.0368, 0.2425], ["F", "2i", 0.2743, 0.1317, 0.9721]], "relaxed_in": "r²SCAN+rVV10", "starting_structure": "a calculated one from the Materials Project"}, "ground_state": {"method": "r²SCAN+rVV10", "program": "dft", "energy_above_hull_meV_per_atom": 79, "band_gap_eV": 4.49, "magnetic_order": "none"}, "notes_on_the_results": {"notes": ["The gap with spin–orbit coupling is HSE06's, less the 0.01 eV that the coupling takes from the gap in r²SCAN on this structure."]}, "run_times": {"this_property": ["HSE06 single point with band energies (33 atoms, 3×3×3 k-mesh, bands at 7 k-points): 15 s on 16 vCPUs (Intel Xeon).", "r²SCAN single point, 2 runs (33 atoms): 5 s (36 k-points) and 12 s (150 k-points) on 16 vCPUs (AMD EPYC).", "r²SCAN single point with band energies, 3 runs (33 atoms, 36 k-points): from 9 s (bands at 45 k-points) to 15 s (bands at 38 k-points) on 16 vCPUs, summing to 34 s.", "r²SCAN+SOC single point with band energies (33 atoms, 36 k-points, with a search for the band edges over many further k-points): 28 s on 16 vCPUs (AMD EPYC).", "Together these used 25 vCPU-minutes.", "Of these, the runs added for a study of the band edges with spin–orbit coupling (methods run: r²SCAN, r²SCAN+SOC) used 21 vCPU-minutes.", "A calculation may also rest on runs that weren't added for it."]}}